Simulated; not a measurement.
{"formula": "Ba2GeTe2Se2", "space_group": "P2_1/m", "property": "point defect", "of": {"defect": "F on Se's site"}, "method": {"name": "r²SCAN+rVV10 supercell at one k-point, searched from several starting structures in PBEsol, corrected for its size, and set against HSE06's band edges", "program": "VASP 6.6.1, with our DFT code for the band edges and the permittivity, and pydefect 0.10.1 for the correction"}, "notes": ["Charges from +1 to −1 were calculated, in a supercell of 56 atoms whose images lie 12.3 Å apart. There, at one mean-value k-point, away from Γ, VASP relaxed eleven defect structures with PBEsol, and then, with r²SCAN+rVV10, the best at each charge that the defect held. A relaxation stops, often at its first step in the second functional, once it is predicted to gain under 4 meV more in the first or 8 meV in the second, and that gain is counted. One that runs out of steps may have up to 50 meV left. The size correction (after Kumagai and Oba) uses a static permittivity of 11.3 to 14.1 by axis.", "F₂ is taken as no richer than at 1000 K and 1 bar, and all else is at 0 K.", "Only the nearest neighbours are listed, so longer bonds may be left out.", "The remaining notes are on the crystal's structure and ground state.", "Without spin–orbit coupling, a narrow gap in r²SCAN+rVV10 of a compound of Sb, Te, Hg or Tl can be too wide as well as too narrow.", "With spin–orbit coupling a gap in r²SCAN+rVV10 is usually too narrow, so it needn't be nearer the real one than the gap without."], "caution": "Some of these results are doubtful; see the notes after them.", "values": {"host_band_gap_eV": 1.55, "stable_charges": [1, -1], "further_charges_may_be_stable": true, "transition_levels": [{"charges": "+1/-1", "above_valence_band_eV": 0.93, "below_conduction_band_eV": 0.62}], "formation_energy_with_fermi_level_at_valence_band_top_eV": {"+1": 0.61, "-1": 2.47}, "formation_energy_with_fermi_level_in_mid_gap_eV": 1.39, "growth_for_these_energies": {"favours_the_defect": "most", "chemical_potentials_from_elements_at_0_K_eV": {"F": -4.27, "Se": -0.76}, "in_equilibrium_with": ["elemental Ge", "solid Ba₂Ge₂Te₅ from the Materials Project", "solid BaF₂ from the Materials Project", "solid Ba₂TeF₂ from Alexandria"]}}, "structure": {"cell": {"a": 7.429, "b": 7.211, "c": 9.296, "beta": 108.36}, "sites": [["Ba", "2e", 0.219, 0.25, 0.0546], ["Ba", "2e", 0.2292, 0.25, 0.5568], ["Ge", "2e", 0.7856, 0.25, 0.1989], ["Te", "2e", 0.6062, 0.25, 0.3955], ["Te", "2e", 0.6144, 0.25, 0.9112], ["Se", "4f", 0.0039, 0.0041, 0.7458]], "relaxed_in": "r²SCAN+rVV10", "starting_structure": "a calculated one from the Materials Project"}, "ground_state": {"method": "r²SCAN+rVV10", "program": "our DFT code", "energy_above_hull_meV_per_atom": 0, "magnetic_order": "none"}, "notes_on_the_results": {"notes": ["Aligned by the mean electrostatic potential, HSE06's valence-band top lies 0.24 eV below r²SCAN+rVV10's, and its conduction-band bottom 0.19 eV above r²SCAN+rVV10's, whose gap is 1.11 eV with the supercell's settings. These values leave out spin–orbit coupling, which narrows the ground state's gap by 0.11 eV. Unless it is said below, a deep level stays put while those edges move, so its depth changes by that edge's shift.", "The level (+1/−1) takes more than one electron at once, but there the charge 0 lies 0.03 eV higher with its electron self-trapped (and its self-interaction taken out), so near that a negative U isn't shown.", "At a charge of +1, it has 1 Ge at 1.93 Å and 2 Ba at 2.79 to 3.05 Å, where Se had 1 Ge at 2.36 Å and 3 Ba at 3.30 to 3.35 Å (of which 1 Ba is now 4.04 Å away), and lies 0.9 Å off the site. At a charge of −1, it has 2 Ba at 2.45 to 2.48 Å and 1 Ge at 2.61 Å, where Se had 1 Ge at 2.36 Å and 3 Ba at 3.30 to 3.35 Å (of which 1 Ba is now 4.40 Å away), and lies 1.3 Å off the site.", "The following capture's numbers are only for information, and aren't settled, since one of its two states is never stable. At a charge of 0 the defect can capture a hole from the valence-band top, which frees 0.96 eV. The atoms then move, by 8.5 amu^½ Å in mass-weighted distance, and give 0.82 eV to phonons, so the emission peaks at 0.14 eV. Of that relaxation, 0.11 eV is the correction for the cell's size, mostly for the ions' polarisation beyond it. The motion and its forces are only those within the cell. By the forces that set off that motion, the phonons' mean energy is 17 meV, and so the Huang–Rhys factor is 47. That makes the band 0.28 eV wide at half its height in the cold, and 0.49 eV at 300 K. The two states' parabolas cross 0.01 eV up, which is the classical barrier to capture without light. Any error in HSE06's gap passes into these energies. This capture is at the level (+1/0), 0.96 eV above the valence-band top and 0.59 eV below the conduction-band bottom. That isn't among the levels above, since the state at a charge of 0 misses being stable by 0.03 eV where it comes nearest. In that state the electron traps itself. 28% of its orbital is on one Ge, with 40% in all on two Te, 9% on one Se and 8% on one F nearby. The Ge's bond to F, of 1.93 Å, lengthens by 0.18 Å, its bond to Se, of 2.32 Å, lengthens by 0.07 Å, and its 2 bonds to Te, of 2.53 Å, lengthen by between 0.10 and 0.19 Å. The Ge moves 0.26 Å relative to those neighbours.", "With the Fermi level at the valence-band top, the formation energy is 1.57 eV at a charge of 0. By these runs that charge is never stable."], "on_the_method": {"known_error": "Twenty donors' levels were 0.15 eV from measured ones on average, but the seven deeper than 0.1 eV were 0.4 off and the worst 1.4; formation energies were 0.5 eV off for Schottky and Frenkel pairs, nearly all in halides, and a like calculation of neutral oxygen vacancies was 0.8 eV off."}}, "run_times": {"this_property": ["Our DFT code, r²SCAN single point (14 atoms, 24 k-points): 16 s on 4 vCPUs (AMD EPYC).", "Our DFT code, r²SCAN single point (14 atoms, 90 k-points): 15 s on 16 vCPUs (AMD EPYC).", "Our DFT code, r²SCAN single point with band energies (14 atoms, 24 k-points, bands at 75 k-points): 16 s on 16 vCPUs (AMD EPYC).", "Our DFT code, r²SCAN single point with band energies (14 atoms, 24 k-points, bands at 22 k-points): 26 s on 4 vCPUs (AMD EPYC).", "Our DFT code, HSE06 single point with band energies (14 atoms, 36 k-points, bands at 3 k-points): 3.2 min on 32 vCPUs (AMD EPYC).", "Our DFT code, r²SCAN single point with band energies (14 atoms, 40 k-points, bands at 4 k-points): 19 s on 4 vCPUs (AMD EPYC).", "Our DFT code, r²SCAN DFPT Γ-point phonons, permittivity and Born charges with their ground state (14 atoms, 60 k-points, further k-points of its own for the field's response): 3.7 min on 16 vCPUs (AMD EPYC).", "pydefect, finite-size charge corrections, 13 runs: 2 to 4 s each on 4 vCPUs (AMD EPYC), summing to 31 s.", "Its runs, timed or not, include those on the perfect crystal, and any on an element, but not those behind its hull of competing phases."]}}